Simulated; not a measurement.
{"formula": "Sr3Th3PuN8", "space_group": "R-3m", "property": "orbital make-up of the electronic states", "method": {"name": "r²SCAN, with Löwdin's projections of the states", "program": "our DFT code", "known_error": "In our tests on 61 crystals, our DFT code and VASP agreed within 0.05 eV on a centre and 1 point on a share nine times in ten, but another choice of orbitals often changes a share by 10 to 60% of itself, and typically moves a centre by 0.1 eV, or by 0.3 for an early metal's d and 0.7 for a metal's p."}, "notes": ["Our DFT code projects the states on free atoms' orbitals, made orthogonal by Löwdin's method, and our own script averages over energy, so counts and shares are approximate.", "A shell's centre is the mean energy of the middle 80% of its filled states, over all its element's atoms, and its marks are the means around their 10% and 90% points. Its count includes its share of the bonds, so a formally empty shell has one too.", "What a shell has below the lowest energy that is counted, as in the 2s bands of N, O and F, is left out, so its count can be short.", "Energies are from the valence-band top, and states are counted down to −12 eV. A shell may have gaps between its marks, so its centre is a mean and needn't be a level. Weight in a distant band can pull a mark far out, and the centre too.", "In reality the 5f states of Pu are much changed by spin–orbit coupling and by correlation, which are left out, so their figures are only a rough guide.", "The shares of the highest filled and the lowest empty state are means over any states that are degenerate with them. Those within 0.3 eV can differ, since a flatter band nearby can outweigh that state.", "In reality the 5f states of Th and Pu are much changed by spin–orbit coupling and by correlation, which are left out, so their figures are only a rough guide.", "The rest of the states lies in shells that aren't named, such as most elements' outer s, or in no orbital, as between the atoms. Most metals' empty p shells aren't projected on, so their neighbours' counts and shares take in part of that weight.", "The empty d shell of Sr is projected on for the shares, and not for the counts.", "The d shells of Sr, Th and Pu are wide enough to take in part of the neighbours' states, so their weight in the filled states can be too high.", "The f shell of Th is empty in the free atom, so its count is mixed in from other states, and its weight in the filled states depends much on the projection.", "r²SCAN puts the empty f levels of Th too low, so their share of the lowest empty states can be too high.", "These states are calculated without spin–orbit coupling, which would split Th 5f and Th 6d.", "The remaining notes are on the crystal's structure and ground state.", "A partly filled 5f shell has several states in r²SCAN, and a calculation can end in one that is up to 0.1 eV per atom above the lowest, with another gap and another ranking of the magnetic orders.", "r²SCAN puts the filled 5f levels of plutonium too high and the empty ones too low, so the real gap may be much wider than r²SCAN's.", "r²SCAN can choose the wrong magnetic order, or give one to a crystal that really has none."], "caution": "The crystal's structure or ground state is in some doubt; see the notes after the results.", "structure": {"cell": {"a": 7.303, "c": 18.101}, "sites": [["Sr", "9d", 0.5, 0, 0.5], ["Th", "9e", 0.5, 0, 0], ["Pu", "3a", 0, 0, 0], ["N", "6c", 0, 0, 0.2623], ["N", "18h", 0.1498, 0.8502, 0.0618]], "relaxed_in": "r²SCAN", "starting_structure": "a calculated one from the Alexandria database"}, "values": {"filled_shells": {"Th 6d": {"electrons_per_atom": 1.7, "centre_eV": -2.67, "lower_mark_eV": -4.7, "upper_mark_eV": -1.4}, "Th 5f": {"electrons_per_atom": 0.7, "centre_eV": -1.84, "lower_mark_eV": -4.9, "upper_mark_eV": -0.9}, "Pu 6d": {"electrons_per_atom": 1.8, "centre_eV": -3.0, "lower_mark_eV": -4.1, "upper_mark_eV": -1.8}, "Pu 5f": {"electrons_per_atom": 4.9, "centre_eV": -1.59, "lower_mark_eV": -2.8, "upper_mark_eV": -0.4}, "N 2p": {"electrons_per_atom": 4.1, "centre_eV": -2.18, "lower_mark_eV": -3.4, "upper_mark_eV": -1.0}}, "shares_within_0.3_eV_of_the_valence_band_top_percent": {"Pu 5f": 58, "N 2p": 28, "Th 5f": 4, "Th 6d": 4, "Sr 4d": 3, "the rest": 3}, "shares_within_0.3_eV_of_the_conduction_band_bottom_percent": {"Pu 5f": 65, "N 2p": 15, "Th 6d": 8, "Sr 4d": 5, "Th 5f": 3, "the rest": 4}, "shares_of_the_highest_filled_state_percent": {"Pu 5f": 49, "N 2p": 37, "Th 5f": 6, "Sr 4d": 2, "Th 6d": 2, "the rest": 3}, "shares_of_the_lowest_empty_state_percent": {"Pu 5f": 63, "N 2p": 12, "Th 6d": 11, "Th 5f": 4, "Sr 4d": 3, "Pu 6d": 1, "the rest": 6}}, "ground_state": {"method": "r²SCAN", "program": "our DFT code", "energy_above_hull_meV_per_atom": 73, "magnetic_order": "antiferromagnetic"}, "notes_on_the_results": {"notes": ["The remaining notes are on the crystal's structure and ground state.", "The ground state's moments on plutonium are the spins alone, without the orbital moments that spin–orbit coupling brings. The real moments on plutonium, and their order, may be quite different, or they may vanish.", "In its magnetic order, a distortion strains the crystal by up to 0.6% and shifts atoms by up to 0.06 Å, which is averaged out in the structure that is given."]}, "run_times": {"this_property": ["Our DFT code, r²SCAN single point with density of states, 2 runs (30 atoms, 48 k-points, 384-point k-mesh for the density of states, spin-polarised): 4.9 to 5.1 min each on 16 vCPUs (Intel Xeon).", "Of these, the runs added for the analysis of the shells (methods run: r²SCAN) used 78 vCPU-minutes.", "Of these, the runs added for the analysis of the band edges (methods run: r²SCAN) used 82 vCPU-minutes.", "A calculation may also rest on runs that weren't added for it."]}}